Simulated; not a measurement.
{"formula": "Bi2ZnB2O7", "space_group": "Pba2", "property": "the electronic and static permittivities, Born charges and optical vibrations at Γ", "method": {"name": "the dielectric response, starting from the crystal as relaxed in revPBE+D3", "program": "our DFT code", "run_in": "revPBE+D3", "as_run": ["Our DFT code calculated the response to a field and the vibrations at Γ by perturbation theory in revPBE+D3, for the relaxed crystal."], "by_quantity": ["birefringence: revPBE+D3, of the electrons alone, at long wavelengths; in size", "refractive index: revPBE+D3, of the electrons alone, at long wavelengths"], "in_general": "Perturbation theory gives the electronic permittivity and, except in most magnets, the Born charges. Where it can't take the ground state's functional, another stands in. Harmonic vibrations give the ions' part. Against measurements, r²SCAN's electronic permittivity was typically 5% off (HSE06's 2%), at worst 31% high or 66% low, and the top frequency 3%. Across 120 crystals, r²SCAN's static permittivity was typically 4% off below 20, and 21% above. Our DFT code gives the electrons' response and force constants. A repeat uses VASP. Our own scripts take slopes where runs give only forces or Berry phases, impose symmetry and sum rules, find the modes, and apply Gonze and Lee's formulas."}, "notes": ["Our DFT code calculated the response to a field and the vibrations at Γ by perturbation theory in revPBE+D3, for the relaxed crystal."], "values": {"electronic_permittivity": 4.62, "static_permittivity": 20.5, "refractive_index": 2.149, "birefringence": 0.077, "lowest_optical_vibration_at_Γ_in_cm⁻¹": 40, "highest_vibration_at_Γ_without_the_longitudinal_shift_in_cm⁻¹": 1341, "highest_vibration_at_Γ_with_the_longitudinal_shift_in_cm⁻¹": 1389}, "structure": {"cell": {"a": 10.87, "b": 10.991, "c": 4.924}, "sites": [["Bi", "4c", 0.0133, 0.1857, 0], ["Bi", "4c", 0.1786, 0.5286, -0.0032], ["Zn", "4c", 0.241, 0.257, 0.5106], ["B", "4c", 0.0139, 0.6278, 0.4534], ["B", "4c", 0.1161, 0.978, 0.5011], ["O", "2a", 0, 0, 0.6256], ["O", "2b", 0, 0.5, 0.3604], ["O", "4c", 0.0194, 0.64, 0.7499], ["O", "4c", 0.0881, 0.2988, 0.3286], ["O", "4c", 0.1286, 0.6742, 0.3104], ["O", "4c", 0.1348, 0.0166, 0.2422], ["O", "4c", 0.1971, 0.9137, 0.6556], ["O", "4c", 0.2, 0.1725, 0.8444]], "relaxed_in": "revPBE+D3", "starting_structure": "a measured one from the Crystallography Open Database"}, "notes_on_the_results": {"notes": ["Electronic permittivity ε∞, with the ions held: 4.79 along a, 4.46 along b and 4.60 along c, with a mean of 4.62. Well below the gap and above the vibrations, the mean gives a refractive index of 2.149, and the birefringence is 0.077.", "Born charges in e, as means over directions, with their range over an element's sites: Bi +4.14 to +4.39, Zn +2.25, B +2.31 to +2.60, O −2.38 to −2.13.", "Static permittivity, with the ions free and the cell held: 28.5 along a, 18.7 along b and 14.1 along c, with a mean of 20.5. Of the 15.8 that the ions add to the mean, 1.92 comes from the vibration at 56 cm⁻¹ (kinetic energy 89% Bi), 1.85 from that at 94 cm⁻¹ (45% Bi, 32% O and 19% Zn) and 1.46 from that at 118 cm⁻¹ (51% O and 40% Bi). The polar vibrations' mean frequency, weighted by what each adds and taken over inverse squares, is 103 cm⁻¹.", "Optical vibrations at Γ, without the longitudinal shift, run from 40 to 1341 cm⁻¹, and number 141. The lowest one's kinetic energy is 54% O and 36% Bi, and the highest one's 75% B and 25% O. With the field that a long polar wave brings, the highest frequency in any direction is 1389 cm⁻¹."]}, "run_times": {"this_calculation": ["Our DFT code, revPBE+D3 DFPT Γ-point phonons, permittivity and Born charges with their ground state (48 atoms, 24 k-points, 96-point k-mesh for the field's response in a reduced basis): 34 min on 16 vCPUs (AMD EPYC)."]}}